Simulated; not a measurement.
{"formula": "CaMn2Si4O12", "space_group": "P1", "property": "refractive index and optical absorption", "method": {"name": "r²SCAN+U by independent particles, moved to HSE06's gap, without excitons, local fields, phonons or spin–orbit coupling", "program": "dft", "known_error": "We have no test on magnets, and in our tests on 54 other crystals with direct gaps over 1.2 eV, it missed the refractive index measured below the gap by 3% on average."}, "notes": ["The onsets share the error of HSE06's gap. In our tests on 44 magnetic insulators of 3d metals, HSE06 missed the measured gap, mostly an edge of absorption, by 0.7 eV on average, and was usually too wide.", "The remaining notes are on the crystal's structure and ground state.", "In our tests on oxides, the gap in r²SCAN with a U missed measured ones by 0.5 eV on average, and was about as often too wide as too narrow.", "r²SCAN+U can choose the wrong magnetic order, or give one to a crystal that really has none.", "With a U, an order of the d orbitals can distort a crystal far more than it really does."], "caution": "Some of these results are doubtful; see the notes after them.", "structure": {"cell": {"a": 6.763, "b": 7.333, "c": 9.179, "alpha": 102.04, "beta": 101.83, "gamma": 95.33}, "sites": [["Ca", "1a", 0, 0, 0], ["Ca", "1a", 0.002, 0.4996, 0.4997], ["Mn", "1a", 0.5767, 0.2062, 0.7963], ["Mn", "1a", 0.5775, 0.7065, 0.2982], ["Mn", "1a", 0.7794, 0.3522, 0.1401], ["Mn", "1a", 0.7804, 0.8522, 0.6395], ["Si", "1a", 0.0735, 0.737, 0.2396], ["Si", "1a", 0.0749, 0.2375, 0.7405], ["Si", "1a", 0.3101, 0.3167, 0.2074], ["Si", "1a", 0.3111, 0.8163, 0.7081], ["Si", "1a", 0.4882, 0.9674, 0.0495], ["Si", "1a", 0.4885, 0.4673, 0.5479], ["Si", "1a", 0.8925, 0.5745, 0.8908], ["Si", "1a", 0.8939, 0.075, 0.3923], ["O", "1a", 0.0184, 0.9544, 0.2806], ["O", "1a", 0.0201, 0.4551, 0.7808], ["O", "1a", 0.0443, 0.6987, 0.0522], ["O", "1a", 0.0473, 0.1983, 0.5532], ["O", "1a", 0.0793, 0.3118, 0.1182], ["O", "1a", 0.0804, 0.811, 0.619], ["O", "1a", 0.292, 0.7185, 0.3291], ["O", "1a", 0.2939, 0.2191, 0.8299], ["O", "1a", 0.3213, 0.3564, 0.3919], ["O", "1a", 0.3232, 0.8557, 0.8926], ["O", "1a", 0.3528, 0.0969, 0.1467], ["O", "1a", 0.355, 0.597, 0.6468], ["O", "1a", 0.4943, 0.9548, 0.6796], ["O", "1a", 0.4947, 0.4539, 0.1796], ["O", "1a", 0.5986, 0.8266, 0.137], ["O", "1a", 0.6016, 0.3273, 0.6342], ["O", "1a", 0.6584, 0.6105, 0.501], ["O", "1a", 0.6598, 0.1097, 0.0039], ["O", "1a", 0.7305, 0.4328, 0.9403], ["O", "1a", 0.7325, 0.9331, 0.4427], ["O", "1a", 0.8039, 0.2385, 0.3166], ["O", "1a", 0.8036, 0.7386, 0.8144], ["O", "1a", 0.8913, 0.5957, 0.2711], ["O", "1a", 0.8919, 0.097, 0.7719]], "relaxed_in": "r²SCAN+U (U = 1.7 eV on Mn)", "starting_structure": "a calculated one from the Alexandria database"}, "values": {"refractive_index_at_long_wavelengths": 1.77, "electronic_permittivity": 3.15, "refractive_index_at_589_nm": 1.83, "refractive_index_at_589_nm_by_polarisation": {"at 12° from a": 1.73, "at 14° from c": 1.84, "at 26° from b": 1.91}, "birefringence_at_long_wavelengths": 0.144, "birefringence_at_589_nm": 0.188, "abbe_number": null, "onset_of_direct_absorption_at_1_per_μm_eV": 2.62, "onset_above_band_gap_eV": 0.06, "onset_of_direct_absorption_at_10_per_μm_eV": 5.02, "direct_absorption_at_589_nm_per_μm": 0, "efficiency_of_an_ideal_solar_cell_0.5_μm_thick_by_direct_absorption_percent": 8.9}, "ground_state": {"method": "r²SCAN+U", "program": "dft", "energy_above_hull_meV_per_atom": 51, "magnetic_order": "antiferromagnetic"}, "notes_on_the_results": {"notes": ["Every transition is moved up by 1.55 eV, which makes the least direct gap 2.62 eV, as in HSE06. The band gap in HSE06 is 2.56 eV, and without phonons nothing is absorbed between the two.", "The transition across r²SCAN+U's least direct gap is weak: its Kane energy 2|p|²/m is 0.02 eV, as a mean over polarisations. No transition at that point up to 3.0 eV higher has a mean Kane energy of 1 eV.", "Some polarisation reaches 1 per μm at 2.62 eV, and at 3.11 eV all of them do, a spread of 0.49 eV. The first polarisation lies at 51° from c and the last nearly perpendicular to the bc plane, 87° apart.", "Up to 10 eV, the mean ε₂, smoothed by 0.1 eV, has peaks of 0.53 at 2.8 eV, 1.7 at 6.7 eV and 1.7 at 7.9 eV.", "The mean index rises by 0.1034 from 656 to 486 nm, for an Abbe number of 8.0, which doesn't count, since the crystal absorbs at or near those wavelengths.", "Sunlight (AM1.5G) offers 5.5 mA/cm² above the band gap of 2.56 eV, of which a film 500 nm thick on a mirror, with no reflection at its front, absorbs 4.3 by direct transitions. With only the radiative loss of a perfect absorber with that gap, a film's efficiency would be 8.9%. That is as uncertain as the absorption near the edge.", "The shift exceeds the gap that it corrects, so the strength of the absorption near the edge is uncertain. Where that absorption is strong, the index is uncertain too, even at long wavelengths. In a magnet one shift for all transitions is crude, and those within an ion's own shell, which colour many such crystals, are missing.", "The remaining notes are on the crystal's structure and ground state.", "The crystal's relaxation began in space group C2 with 19 atoms in the primitive cell, and didn't keep that symmetry."]}, "run_times": {"this_property": ["HSE06 single point with band energies (76 atoms, 8 k-points, bands at 5 k-points, spin-polarised): 7.5 min on 32 vCPUs (Intel Xeon).", "r²SCAN+U single point with independent-particle optics (76 atoms, 64 k-points, 514 bands, k·p interpolation between the k-points, spin-polarised): 7.8 min on 32 vCPUs (AMD EPYC).", "r²SCAN+U single point with independent-particle optics (76 atoms, 64 k-points, 1 k-point for the optics, 153 empty bands, spin-polarised): 25 min on 16 vCPUs (AMD EPYC).", "Together these used 15 vCPU-hours."]}}